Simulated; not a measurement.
{"series": "Ions by the loss of H from fluoroethyl radicals, in the gas", "what_changes": "the number and places of the fluorines", "about": "These values are gathered from the members' own records, and the series may have further members that aren't given here. A pair of members is compared in the methods that have both. The methods disagree on it if two put it in opposite orders, each by more than any stated margin, and it's otherwise too close to tell if one is within that margin. Signs are counted likewise. A percentage is null where the mean size is within the margin. Agreement between methods doesn't show that they're right.", "quantities": [{"quantity": "the threshold at 0 K of dissociative attachment, with the electron on what is lost, in eV", "methods_and_checks": ["A threshold is the least energy that an electron has to bring for the parts at rest, with no barrier or resonance calculated, and a negative one means that the step gives out energy. Single points in PySCF, in a triple-zeta basis with diffuse functions (quadruple zeta for CCSD(T)), on ωB97X-D3(BJ) structures, with a shared spin–orbit shift and, unless the value is vertical, zero-point energy. A member may never have been made. Each ion has the lowest form that any start reached. Other isomers weren't searched for, and may lie lower. Thresholds of attachment aren't checked against measurements."], "members": [{"member": "e⁻ + C2H5 → C2H4 + H⁻", "ωB97M-V": 0.77, "PBE0-D3(BJ)": 1.08, "r²SCAN-D4": 1.08, "B2GP-PLYP-D3(BJ)": 1.02, "CCSD(T)": 0.77}, {"member": "e⁻ + C2H5 → CH3CH + H⁻", "note": "The singlet of CH3CH lies too close to its triplet to be sure of its spin.", "ωB97M-V": 3.83, "PBE0-D3(BJ)": 3.9, "r²SCAN-D4": 3.77, "B2GP-PLYP-D3(BJ)": 4.03, "CCSD(T)": 3.85}, {"member": "e⁻ + CH3CHF → C2H3F + H⁻", "ωB97M-V": 0.77, "PBE0-D3(BJ)": 1.07, "r²SCAN-D4": 1.05, "B2GP-PLYP-D3(BJ)": 1.02, "CCSD(T)": 0.78}, {"member": "e⁻ + CH3CHF → CH3CF + H⁻", "ωB97M-V": 2.9, "PBE0-D3(BJ)": 3.33, "r²SCAN-D4": 3.32, "B2GP-PLYP-D3(BJ)": 3.29, "CCSD(T)": 2.99}, {"member": "e⁻ + CH2FCH2 → C2H3F + H⁻", "ωB97M-V": 0.6, "PBE0-D3(BJ)": 0.87, "r²SCAN-D4": 0.87, "B2GP-PLYP-D3(BJ)": 0.86, "CCSD(T)": 0.63}, {"member": "e⁻ + CH2FCH2 → CH2FCH + H⁻", "note": "The methods disagree on the spin of CH2FCH: the singlet is lower in ωB97M-V, by up to 0.15 eV. The relaxed CH2FCH is taken as the triplet in every method.", "ωB97M-V": 3.88, "PBE0-D3(BJ)": 3.95, "r²SCAN-D4": 3.83, "B2GP-PLYP-D3(BJ)": 4.08, "CCSD(T)": 3.91}, {"member": "e⁻ + CH3CF2 → CH2=CF2 + H⁻", "ωB97M-V": 0.89, "PBE0-D3(BJ)": 1.18, "r²SCAN-D4": 1.17, "B2GP-PLYP-D3(BJ)": 1.18, "CCSD(T)": 0.94}, {"member": "e⁻ + CH2FCHF → CH2FCF + H⁻", "ωB97M-V": 2.99, "PBE0-D3(BJ)": 3.4, "r²SCAN-D4": 3.38, "B2GP-PLYP-D3(BJ)": 3.37, "CCSD(T)": 3.07}, {"member": "e⁻ + CH2FCHF → CHF=CHF + H⁻", "ωB97M-V": 0.86, "PBE0-D3(BJ)": 1.11, "r²SCAN-D4": 1.1, "B2GP-PLYP-D3(BJ)": 1.11, "CCSD(T)": 0.87}, {"member": "e⁻ + CHF2CH2 → CH2=CF2 + H⁻", "ωB97M-V": 0.72, "PBE0-D3(BJ)": 0.95, "r²SCAN-D4": 0.96, "B2GP-PLYP-D3(BJ)": 1.0, "CCSD(T)": 0.79}, {"member": "e⁻ + CHF2CH2 → CHF2CH + H⁻", "ωB97M-V": 3.97, "PBE0-D3(BJ)": 4.04, "r²SCAN-D4": 3.93, "B2GP-PLYP-D3(BJ)": 4.18, "CCSD(T)": 3.99}, {"member": "e⁻ + CH2FCF2 → C2HF3 + H⁻", "ωB97M-V": 1.04, "PBE0-D3(BJ)": 1.29, "r²SCAN-D4": 1.29, "B2GP-PLYP-D3(BJ)": 1.33, "CCSD(T)": 1.09}, {"member": "e⁻ + CHF2CHF → C2HF3 + H⁻", "ωB97M-V": 1.06, "PBE0-D3(BJ)": 1.28, "r²SCAN-D4": 1.29, "B2GP-PLYP-D3(BJ)": 1.33, "CCSD(T)": 1.1}, {"member": "e⁻ + CHF2CHF → CHF2CF + H⁻", "ωB97M-V": 3.24, "PBE0-D3(BJ)": 3.68, "r²SCAN-D4": 3.68, "B2GP-PLYP-D3(BJ)": 3.63, "CCSD(T)": 3.3}, {"member": "e⁻ + CF3CH2 → CF3CH + H⁻", "ωB97M-V": 4.04, "PBE0-D3(BJ)": 4.11, "r²SCAN-D4": 3.99, "B2GP-PLYP-D3(BJ)": 4.24, "CCSD(T)": 4.06}, {"member": "e⁻ + CHF2CF2 → C2F4 + H⁻", "ωB97M-V": 1.31, "PBE0-D3(BJ)": 1.53, "r²SCAN-D4": 1.56, "B2GP-PLYP-D3(BJ)": 1.62, "CCSD(T)": 1.39}, {"member": "e⁻ + CF3CHF → CF3CF + H⁻", "ωB97M-V": 3.29, "PBE0-D3(BJ)": 3.72, "r²SCAN-D4": 3.72, "B2GP-PLYP-D3(BJ)": 3.67, "CCSD(T)": 3.33}], "agreement": {"margin": 0.05, "all methods": {"on_each_member's_sign": {"agree": 17, "disagree": 0}, "on_each_pair's_order": {"agree": 126, "disagree": 0, "too_close_to_tell": 10}}, "PBE0-D3(BJ) against ωB97M-V": {"on_each_member's_sign": {"agree": 17, "disagree": 0}, "on_each_pair's_order": {"agree": 127, "disagree": 0, "too_close_to_tell": 9}, "mean_difference": 0.255, "mean_absolute_difference_as_percent_of_the_mean_size": 12.0, "mean_absolute_difference_in_changes_between_members_as_percent_of_their_mean_size": 9.4}, "r²SCAN-D4 against ωB97M-V": {"on_each_member's_sign": {"agree": 17, "disagree": 0}, "on_each_pair's_order": {"agree": 126, "disagree": 0, "too_close_to_tell": 10}, "mean_difference": 0.225, "mean_absolute_difference_as_percent_of_the_mean_size": 11.7, "mean_absolute_difference_in_changes_between_members_as_percent_of_their_mean_size": 12.1}, "B2GP-PLYP-D3(BJ) against ωB97M-V": {"on_each_member's_sign": {"agree": 17, "disagree": 0}, "on_each_pair's_order": {"agree": 129, "disagree": 0, "too_close_to_tell": 7}, "mean_difference": 0.282, "mean_absolute_difference_as_percent_of_the_mean_size": 13.3, "mean_absolute_difference_in_changes_between_members_as_percent_of_their_mean_size": 4.9}, "CCSD(T) against ωB97M-V": {"on_each_member's_sign": {"agree": 17, "disagree": 0}, "on_each_pair's_order": {"agree": 129, "disagree": 0, "too_close_to_tell": 7}, "mean_difference": 0.0412, "mean_absolute_difference_as_percent_of_the_mean_size": 1.9, "mean_absolute_difference_in_changes_between_members_as_percent_of_their_mean_size": 2.0}}}, {"quantity": "the threshold at 0 K of dissociative ionisation, in eV", "methods_and_checks": ["A threshold is the least energy that an electron has to bring for the parts at rest, with no barrier or resonance calculated, and a negative one means that the step gives out energy. Single points in PySCF, in a triple-zeta basis with diffuse functions (quadruple zeta for CCSD(T)), on ωB97X-D3(BJ) structures, with a shared spin–orbit shift and, unless the value is vertical, zero-point energy. A member may never have been made. Each ion has the lowest form that any start reached. Other isomers weren't searched for, and may lie lower. The check that follows covers only the members that are marked as within it. On 16 measured thresholds of dissociative ionisation (of halomethanes, three hydrides and three carbonyls), ωB97M-V is off by a mean of 0.25 eV (2.1%), which passes the limit of 3% that was set beforehand, as do its trends."], "members": [{"member": "e⁻ + C2H5 → C2H4⁺ + H + 2 e⁻", "ωB97M-V": 11.77, "PBE0-D3(BJ)": 11.87, "r²SCAN-D4": 11.93, "B2GP-PLYP-D3(BJ)": 11.8, "CCSD(T)": 11.96}, {"member": "e⁻ + C2H5 → CH3CH⁺ (rearranged) + H + 2 e⁻", "note": "CH3CH⁺ has 1 stretched or broken C–H bond (2.17 Å) and 1 new C–H contact at a bonding distance (1.09 Å). So this value isn't comparable with an intact ion's.", "ωB97M-V": 11.77, "PBE0-D3(BJ)": 11.87, "r²SCAN-D4": 11.93, "B2GP-PLYP-D3(BJ)": 11.8, "CCSD(T)": 11.96}, {"member": "e⁻ + CH3CHF → C2H3F⁺ + H + 2 e⁻", "ωB97M-V": 11.62, "PBE0-D3(BJ)": 11.7, "r²SCAN-D4": 11.72, "B2GP-PLYP-D3(BJ)": 11.67, "CCSD(T)": 11.8}, {"member": "e⁻ + CH3CHF → CH3CF⁺ + H + 2 e⁻", "ωB97M-V": 12.63, "PBE0-D3(BJ)": 12.61, "r²SCAN-D4": 12.59, "B2GP-PLYP-D3(BJ)": 12.63, "CCSD(T)": 12.74}, {"member": "e⁻ + CH2FCH2 → C2H3F⁺ + H + 2 e⁻", "ωB97M-V": 11.45, "PBE0-D3(BJ)": 11.51, "r²SCAN-D4": 11.54, "B2GP-PLYP-D3(BJ)": 11.5, "CCSD(T)": 11.65}, {"member": "e⁻ + CH2FCH2 → CH2FCH⁺ (rearranged) + H + 2 e⁻", "note": "CH2FCH⁺ has 1 stretched or broken C–H bond (2.17 Å) and 1 new C–H contact at a bonding distance (1.09 Å). So this value isn't comparable with an intact ion's.", "ωB97M-V": 11.45, "PBE0-D3(BJ)": 11.51, "r²SCAN-D4": 11.54, "B2GP-PLYP-D3(BJ)": 11.5, "CCSD(T)": 11.65}, {"member": "e⁻ + CH2FCF2 → C2HF3⁺ + H + 2 e⁻", "ωB97M-V": 11.62, "PBE0-D3(BJ)": 11.64, "r²SCAN-D4": 11.62, "B2GP-PLYP-D3(BJ)": 11.74, "CCSD(T)": 11.88}, {"member": "e⁻ + CHF2CHF → C2HF3⁺ + H + 2 e⁻", "ωB97M-V": 11.64, "PBE0-D3(BJ)": 11.62, "r²SCAN-D4": 11.61, "B2GP-PLYP-D3(BJ)": 11.75, "CCSD(T)": 11.9}, {"member": "e⁻ + CHF2CHF → CHF2CF⁺ + H + 2 e⁻", "ωB97M-V": 14.01, "PBE0-D3(BJ)": 14.05, "r²SCAN-D4": 14.02, "B2GP-PLYP-D3(BJ)": 14.07, "CCSD(T)": 14.12}, {"member": "e⁻ + CF3CH2 → CF3CH⁺ (rearranged) + H + 2 e⁻", "note": "CF3CH⁺ has 1 stretched or broken C–F bond (2.30 Å) and 1 new C–F contact at a bonding distance (1.27 Å). So this value isn't comparable with an intact ion's.", "ωB97M-V": 12.29, "PBE0-D3(BJ)": 12.25, "r²SCAN-D4": 12.31, "B2GP-PLYP-D3(BJ)": 12.4, "CCSD(T)": 12.58}, {"member": "e⁻ + CHF2CF2 → C2F4⁺ + H + 2 e⁻", "ωB97M-V": 11.85, "PBE0-D3(BJ)": 11.81, "r²SCAN-D4": 11.78, "B2GP-PLYP-D3(BJ)": 12.0, "CCSD(T)": 12.16}, {"member": "e⁻ + CF3CHF → CF3CF⁺ + H + 2 e⁻", "ωB97M-V": 14.42, "PBE0-D3(BJ)": 14.45, "r²SCAN-D4": 14.41, "B2GP-PLYP-D3(BJ)": 14.49, "CCSD(T)": 14.53}], "agreement": {"margin": 0.05, "all methods": {"on_each_member's_sign": {"agree": 12, "disagree": 0}, "on_each_pair's_order": {"agree": 57, "disagree": 4, "too_close_to_tell": 5}}, "PBE0-D3(BJ) against ωB97M-V": {"on_each_member's_sign": {"agree": 12, "disagree": 0}, "on_each_pair's_order": {"agree": 59, "disagree": 2, "too_close_to_tell": 5}, "mean_difference": 0.0308, "mean_absolute_difference_as_percent_of_the_mean_size": 0.4, "mean_absolute_difference_in_changes_between_members_as_percent_of_their_mean_size": 6.0}, "r²SCAN-D4 against ωB97M-V": {"on_each_member's_sign": {"agree": 12, "disagree": 0}, "on_each_pair's_order": {"agree": 59, "disagree": 2, "too_close_to_tell": 5}, "mean_difference": 0.04, "mean_absolute_difference_as_percent_of_the_mean_size": 0.5, "mean_absolute_difference_in_changes_between_members_as_percent_of_their_mean_size": 9.0}, "B2GP-PLYP-D3(BJ) against ωB97M-V": {"on_each_member's_sign": {"agree": 12, "disagree": 0}, "on_each_pair's_order": {"agree": 59, "disagree": 0, "too_close_to_tell": 7}, "mean_difference": 0.0692, "mean_absolute_difference_as_percent_of_the_mean_size": 0.6, "mean_absolute_difference_in_changes_between_members_as_percent_of_their_mean_size": 5.1}, "CCSD(T) against ωB97M-V": {"on_each_member's_sign": {"agree": 12, "disagree": 0}, "on_each_pair's_order": {"agree": 61, "disagree": 0, "too_close_to_tell": 5}, "mean_difference": 0.201, "mean_absolute_difference_as_percent_of_the_mean_size": 1.6, "mean_absolute_difference_in_changes_between_members_as_percent_of_their_mean_size": 8.0}}}, {"quantity": "the threshold at 0 K of dissociative attachment, with the electron on what remains, in eV", "methods_and_checks": ["A threshold is the least energy that an electron has to bring for the parts at rest, with no barrier or resonance calculated, and a negative one means that the step gives out energy. Single points in PySCF, in a triple-zeta basis with diffuse functions (quadruple zeta for CCSD(T)), on ωB97X-D3(BJ) structures, with a shared spin–orbit shift and, unless the value is vertical, zero-point energy. A member may never have been made. Each ion has the lowest form that any start reached. Other isomers weren't searched for, and may lie lower. Thresholds of attachment aren't checked against measurements."], "members": [{"member": "e⁻ + C2H5 → CH3CH⁻ + H", "ωB97M-V": 4.23, "PBE0-D3(BJ)": 4.26, "r²SCAN-D4": 4.24, "B2GP-PLYP-D3(BJ)": 4.27, "CCSD(T)": 4.22}, {"member": "e⁻ + CH3CHF → CH3CF⁻ + H", "ωB97M-V": 3.47, "PBE0-D3(BJ)": 3.54, "r²SCAN-D4": 3.49, "B2GP-PLYP-D3(BJ)": 3.51, "CCSD(T)": 3.47}, {"member": "e⁻ + CH2FCH2 → CH2FCH⁻ (as loosely held pieces) + H", "note": "CH2FCH⁻ has 1 stretched or broken C–F bond (2.66 Å). Without the long bond, its pieces are C2H3 (Hirshfeld charge -0.35) and F (Hirshfeld charge -0.65). So this value isn't comparable with an intact ion's.", "ωB97M-V": 2.62, "PBE0-D3(BJ)": 2.63, "r²SCAN-D4": 2.54, "B2GP-PLYP-D3(BJ)": 2.55, "CCSD(T)": 2.54}, {"member": "e⁻ + CH2FCF2 → C2HF3⁻ + H", "ωB97M-V": 2.4, "PBE0-D3(BJ)": 2.46, "r²SCAN-D4": 2.43, "B2GP-PLYP-D3(BJ)": 2.46, "CCSD(T)": 2.46}, {"member": "e⁻ + CHF2CHF → C2HF3⁻ + H", "ωB97M-V": 2.42, "PBE0-D3(BJ)": 2.45, "r²SCAN-D4": 2.42, "B2GP-PLYP-D3(BJ)": 2.47, "CCSD(T)": 2.48}, {"member": "e⁻ + CHF2CHF → CHF2CF⁻ + H", "ωB97M-V": 2.55, "PBE0-D3(BJ)": 2.65, "r²SCAN-D4": 2.6, "B2GP-PLYP-D3(BJ)": 2.6, "CCSD(T)": 2.58}, {"member": "e⁻ + CF3CH2 → CF3CH⁻ + H", "ωB97M-V": 2.76, "PBE0-D3(BJ)": 2.83, "r²SCAN-D4": 2.78, "B2GP-PLYP-D3(BJ)": 2.82, "CCSD(T)": 2.81}, {"member": "e⁻ + CHF2CF2 → C2F4⁻ + H", "ωB97M-V": 2.1, "PBE0-D3(BJ)": 2.16, "r²SCAN-D4": 2.12, "B2GP-PLYP-D3(BJ)": 2.18, "CCSD(T)": 2.2}, {"member": "e⁻ + CF3CHF → CF3CF⁻ + H", "ωB97M-V": 2.25, "PBE0-D3(BJ)": 2.36, "r²SCAN-D4": 2.3, "B2GP-PLYP-D3(BJ)": 2.29, "CCSD(T)": 2.28}], "agreement": {"margin": 0.05, "all methods": {"on_each_member's_sign": {"agree": 9, "disagree": 0}, "on_each_pair's_order": {"agree": 34, "disagree": 1, "too_close_to_tell": 1}}, "PBE0-D3(BJ) against ωB97M-V": {"on_each_member's_sign": {"agree": 9, "disagree": 0}, "on_each_pair's_order": {"agree": 34, "disagree": 0, "too_close_to_tell": 2}, "mean_difference": 0.06, "mean_absolute_difference_as_percent_of_the_mean_size": 2.2, "mean_absolute_difference_in_changes_between_members_as_percent_of_their_mean_size": 5.3}, "r²SCAN-D4 against ωB97M-V": {"on_each_member's_sign": {"agree": 9, "disagree": 0}, "on_each_pair's_order": {"agree": 34, "disagree": 1, "too_close_to_tell": 1}, "mean_difference": 0.0133, "mean_absolute_difference_as_percent_of_the_mean_size": 1.1, "mean_absolute_difference_in_changes_between_members_as_percent_of_their_mean_size": 5.4}, "B2GP-PLYP-D3(BJ) against ωB97M-V": {"on_each_member's_sign": {"agree": 9, "disagree": 0}, "on_each_pair's_order": {"agree": 34, "disagree": 0, "too_close_to_tell": 2}, "mean_difference": 0.0389, "mean_absolute_difference_as_percent_of_the_mean_size": 2.0, "mean_absolute_difference_in_changes_between_members_as_percent_of_their_mean_size": 5.4}, "CCSD(T) against ωB97M-V": {"on_each_member's_sign": {"agree": 9, "disagree": 0}, "on_each_pair's_order": {"agree": 34, "disagree": 0, "too_close_to_tell": 2}, "mean_difference": 0.0267, "mean_absolute_difference_as_percent_of_the_mean_size": 1.7, "mean_absolute_difference_in_changes_between_members_as_percent_of_their_mean_size": 8.2}}}]}